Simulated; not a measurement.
{"formula": "Au5Al", "space_group": "Cmmm", "property": "Mössbauer parameters", "of": {"nucleus": "197Au"}, "method": {"name": "r²SCAN", "program": "dft", "known_error": "Those of linear gold(I) were 11 to 38% too small, and those of square-planar gold(III) up to 1.9 mm/s off, most of all where the measured one is near zero."}, "notes": ["Spin–orbit coupling is left out, which can move the gradients at and beside Au. In our tests it moved some heavy elements' by next to nothing, and Bi's in Bi₂Se₃ by over half."], "caution": "Some of these results are doubtful; see the notes after them.", "structure": {"cell": {"a": 3.983, "b": 12.384, "c": 4.139}, "sites": [["Au", "2a", 0, 0, 0], ["Au", "4i", 0, 0.3346, 0], ["Au", "4j", 0, 0.1569, 0.5], ["Al", "2c", 0.5, 0, 0.5]], "relaxed_in": "r²SCAN", "starting_structure": "a calculated one from the Alexandria database"}, "values": {"sites": {"Au1": {"isomer_shift_mm_per_s": null, "quadrupole_splitting_mm_per_s": -1.2, "Vzz_1e21_V_per_m2": -10.9, "asymmetry": 0.49, "Vzz_axis": "along b"}, "Au2": {"isomer_shift_mm_per_s": null, "quadrupole_splitting_mm_per_s": -0.54, "Vzz_1e21_V_per_m2": -5.08, "asymmetry": 0.09, "Vzz_axis": "along a"}, "Au3": {"isomer_shift_mm_per_s": null, "quadrupole_splitting_mm_per_s": -0.95, "Vzz_1e21_V_per_m2": -8.93, "asymmetry": 0.1, "Vzz_axis": "along c"}}}, "ground_state": {"method": "r²SCAN", "program": "dft", "energy_above_hull_meV_per_atom": 43, "magnetic_order": "none"}, "notes_on_the_results": {"notes": ["The parameters are for atoms at rest. Velocities are for the γ ray of 77.3 keV. The splitting has the sign of eQVzz, for the ground level's tabulated quadrupole moment Q of +547 mb (Stone, IAEA, INDC(NDS)-0833, 2021). A site's number counts its element's sites in the structure's order.", "At Au1 the isomer shift comes out as +0.39 mm/s.", "At Au2 the isomer shift comes out as −0.23 mm/s.", "At Au2, a coarser mesh of k-points changes the quadrupole splitting by 0.04 mm/s.", "At Au3 the isomer shift comes out as +0.07 mm/s.", "By Löwdin's projections in the DFT code, Au1's d orbitals hold 9.69 electrons, and dxy + dx²−y² − (dxz + dyz)/2 − dz² is −0.04, with z along the axis of Vzz; Au2's d orbitals hold 9.73 electrons, and dxy + dx²−y² − (dxz + dyz)/2 − dz² is −0.01, with z along the axis of Vzz; Au3's d orbitals hold 9.72 electrons, and dxy + dx²−y² − (dxz + dyz)/2 − dz² is −0.02, with z along the axis of Vzz. These counts move charge from anions to cations, so they compare only between sites with like neighbours, and to about 0.03 electron. A positive imbalance makes Vzz more positive, but uneven p orbitals, which aren't counted, often outweigh it.", "The isomer shift is against a source in Pt, from the density at the nucleus by a straight line that is fitted to the measured shifts of 12 sites. It misses those by nearly a fifth of their range, so the shift isn't given as a value.", "The remaining notes are on the crystal's structure and ground state.", "Another structure of this formula, one from Alexandria in space group C2/m, lies 8 meV per atom below the crystal."]}, "run_times": {"this_property": ["r²SCAN single point with electric field gradients (6 atoms, 3,900 k-points): 68 s on 4 vCPUs (Intel Xeon).", "r²SCAN single point with electric field gradients on a coarser k-mesh as a check (6 atoms, 1,920 k-points): 14 s on 4 vCPUs (AMD EPYC).", "r²SCAN single point (6 atoms, 864 k-points): 28 s on 4 vCPUs (Intel Xeon).", "Together these used 7.3 vCPU-minutes."]}}